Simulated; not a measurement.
{"formula": "Mg6PtAg2", "space_group": "P-3m1", "property": "plasma frequency and Fermi velocity", "method": {"name": "r²SCAN", "program": "The DFT code and BoltzTraP2 26.3.1", "known_error": "In our tests on 28 metals, its plasma frequencies missed the measured ones by 13% in the median and were mostly too high, most of all in the magnets Fe and FeSn, at 1.7 and 2.6 times the measured."}, "notes": ["BoltzTraP2 interpolated the bands from 1040 irreducible k-points. The sums over the Fermi surface are at 300 K, without spin–orbit coupling. The plasma frequency is Drude's, unscreened. All electrons are taken to have one mean free path λ, which isn't calculated. Correlations that make electrons heavier are left out."], "structure": {"cell": {"a": 4.698, "c": 8.769}, "sites": [["Mg", "2c", 0, 0, 0.3008], ["Mg", "2d", "1/3", "2/3", 0.0858], ["Mg", "2d", "1/3", "2/3", 0.4404], ["Pt", "1a", 0, 0, 0], ["Ag", "2d", "1/3", "2/3", 0.7597]], "relaxed_in": "r²SCAN", "starting_structure": "a calculated one from the Alexandria database"}, "values": {"plasma_frequency_eV": 6.91, "rms_fermi_velocity_1e5_m_per_s": 10.7, "resistivity_times_mean_free_path_1e-16_ohm_m2": 11.3, "lowest_plasma_frequency_eV": 6.57, "highest_plasma_frequency_eV": 7.08, "resistivity_times_mean_free_path_along_best_axis_1e-16_ohm_m2": 11.0, "resistivity_times_mean_free_path_along_worst_axis_1e-16_ohm_m2": 12.1}, "ground_state": {"method": "r²SCAN", "program": "dft", "energy_above_hull_meV_per_atom": 77, "magnetic_order": "none"}, "notes_on_the_results": {"notes": ["The plasma frequency is 7.08 eV in the ab plane and 6.57 along c, with a root mean square of 6.91. On their own k-mesh, these sums have 0.30 states per eV and atom at the Fermi level.", "The resistivity times λ is 11.0 × 10⁻¹⁶ Ω m² in the ab plane and 12.1 along c, with a harmonic mean of 11.3."]}, "run_times": {"this_property": ["r²SCAN single point with band energies (9 atoms, 375 k-points, bands at 69 k-points): 15 s on 4 vCPUs (AMD EPYC).", "r²SCAN single point with band energies, 6 runs (9 atoms, 375 k-points): from 9 s (bands at 161 k-points) to 18 s (bands at 1,040 k-points) on 16 vCPUs (AMD EPYC), summing to 80 s.", "BoltzTraP2, band interpolation and Boltzmann transport, 4 runs (9 atoms, 6 bands): from 12 s (69 irreducible k-points) to 13 s (1,040 irreducible k-points) on 4 vCPUs (AMD EPYC), summing to 50 s.", "Together these used 26 vCPU-minutes."]}}